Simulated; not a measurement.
{"formula": "FeTaO4", "space_group": "Pnc2", "property": "Bader charges", "method": {"name": "r²SCAN+U (U = 2.5 eV on Fe), with Bader's analysis of the density", "program": "our DFT code", "known_error": "In our tests on over 100 crystals, our DFT code's and VASP's mean charges of an element differed by 0.01 e in the median, and by about 0.3 e at most, in perchlorates, where our DFT code's match a calculation with all the electrons."}, "notes": ["A Bader charge is not an oxidation state: in a salt it's usually smaller, and in an alloy it also counts how the atoms share the space.", "Our own script averages the atoms' charges, and gives any maximum of the density on a bond between two like atoms of a non-metal or metalloid to those atoms.", "The values leave out spin–orbit coupling.", "The remaining notes are on the crystal's structure and ground state.", "In our tests on oxides, the gap in r²SCAN with a U missed measured ones by 0.5 eV on average, and was about as often too wide as too narrow.", "r²SCAN+U can choose the wrong magnetic order, or give one to a crystal that really has none."], "values": {"mean_charges_e": {"Fe": 1.98, "Ta": 3.04, "O": -1.25}, "mean_basin_volumes_Å3": {"Fe": 7.7, "Ta": 9.0, "O": 12.2}}, "structure": {"cell": {"a": 5.005, "b": 4.666, "c": 5.624}, "sites": [["Fe", "2a", 0, 0, 0], ["Ta", "2b", 0.5, 0, 0.3474], ["O", "4c", 0.1775, 0.2245, 0.2809], ["O", "4c", 0.3361, 0.7297, 0.5546]], "relaxed_in": "r²SCAN+U (U = 2.5 eV on Fe)", "starting_structure": "a calculated one from the Alexandria database"}, "ground_state": {"method": "r²SCAN+U", "program": "our DFT code", "energy_above_hull_meV_per_atom": 13, "magnetic_order": "antiferromagnetic"}, "notes_on_the_results": {"notes": ["The remaining notes are on the crystal's structure and ground state.", "The crystal lies 13 meV per atom above another structure of this formula, one from the Materials Project in space group P2/c."]}, "run_times": {"this_property": ["Our DFT code, r²SCAN+U single point with Bader charges (12 atoms, 300 k-points, spin-polarised): 48 s on 16 vCPUs (Intel Xeon)."]}}